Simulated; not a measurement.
{"formula": "Na4Y3UTe8", "space_group": "R-3m", "property": "relaxed structure and formation energy", "method": {"name": "r²SCAN+rVV10", "program": "dft", "known_error": "On compounds of Pa to Cm in our tests, with or without rVV10, it missed over 50 measured formation enthalpies by 0.07 to 0.08 eV per atom and 147 volumes by 2.2% on average. Its competing phases and elements may have used any of our builds. Put on one zero, their energies agreed within 0.13 meV per atom in nine of ten, but about one magnetic run in fifty ended in another state."}, "notes": ["A learned potential took the relaxation's first steps, and DFT finished it. No distortion of lower symmetry was looked for, except any that an order of spins or orbitals brings, so the crystal may be unstable against one.", "The values with spin–orbit coupling rest on a further run, with no atom moved and the spins started along c. All the others leave it out. With Pa to Cm we haven't tested the coupling's effect on the formation energy against measurement, and it can differ much between functionals and between programs.", "The hull is built from a list of measured and predicted phases of these elements, in the same method. Most of those were relaxed by a learned potential and then loosely by DFT, which in a few left the potential's cell as it was.", "In our tests the cohesive energies of 22 transition metals missed by 0.4 eV per atom on average, and a compound carries its elements' errors in proportion.", "In our tests the cohesive energies of Th to Cm missed by up to 1 eV per atom.", "A label such as Na1 counts that element's sites, in the structure's order.", "The formation energy is relative to bcc Na, hcp Y (ferromagnetic in r²SCAN+rVV10, unlike the real metal; the moments lower that metal by about 40 meV per Y atom), α-U and trigonal Te.", "Our list of phases has no other structure of this formula, so none was compared.", "A partly filled 5f shell has several states in r²SCAN, and a calculation can end in one that is up to 0.1 eV per atom above the lowest, with another gap and another ranking of the magnetic orders.", "The moments on uranium are the spins alone, without the orbital moment, which opposes the spin and is usually as large or larger. The real moments on uranium, and their order, may be quite different, or they may vanish.", "Uranium has no stable isotope, so this crystal is radioactive.", "Its band edges weren't searched for again with spin–orbit coupling, so its gap with that may be too wide. Its two gaps alone don't show whether spin–orbit coupling has inverted the bands.", "With spin–orbit coupling a gap in r²SCAN+rVV10 is usually too narrow, unless the bands are inverted, so it needn't be nearer the real one than the gap without.", "r²SCAN+rVV10 can choose the wrong magnetic order, or give one to a crystal that really has none."], "caution": "Some of these results are doubtful; see the notes after them.", "values": {"formation_energy_eV_per_atom": -1.469, "energy_above_hull_meV_per_atom": 3, "cohesive_energy_eV_per_atom": 4.19, "band_gap_eV": 0.4, "density_g_per_cm3": 5.32, "volume_Å3_per_atom": 31.54, "magnetic_order": "antiferromagnetic", "kind_of_order_is_decided_in_this_method": false, "net_moment_μB_per_formula_unit": 0.0, "formation_energy_with_spin_orbit_eV_per_atom": -1.454, "band_gap_with_spin_orbit_eV": 0.2, "dimensions_of_bonding": 3, "is_polar": false, "nearest_neighbours_Å": {"Y–Te": 3.09, "U–Te": 3.15, "Na–Te": 3.18}, "neighbours": {"Na1": "6 Te at 3.18 Å [NaTe₆ octahedron, angles 86 to 94°]", "Na2": "6 Te at 3.23 Å [NaTe₆ octahedron, angles 87 to 93°]", "Y": "6 Te (4 at 3.09 and 2 at 3.10 Å) [YTe₆ octahedron]", "U": "6 Te at 3.15 Å [UTe₆ octahedron]", "Te1": "3 Y at 3.10 Å and 3 Na at 3.23 Å", "Te2": "2 Y at 3.09 Å, 1 U at 3.15 Å and 3 Na (1 at 3.18 and 2 at 3.23 Å)"}, "lowest_mixture_of_other_formulas": [{"formula": "NaYTe2", "space_group": "R-3m", "share_of_atoms": 0.75, "formation_energy_eV_per_atom": -1.577, "structure_is_by_analogy": true}, {"formula": "NaUTe2", "space_group": "R-3m", "share_of_atoms": 0.25, "formation_energy_eV_per_atom": -1.156, "structure_is_from": "Alexandria"}], "energy_above_that_mixture_meV_per_atom": 3}, "structure": {"cell": {"a": 8.854, "c": 22.301}, "sites": [["Na", "3a", 0, 0, 0], ["Na", "9e", 0.5, 0, 0], ["Y", "9d", 0.5, 0, 0.5], ["U", "3b", 0, 0, 0.5], ["Te", "6c", 0, 0, 0.245], ["Te", "18h", 0.1636, 0.8364, 0.0872]], "relaxed_in": "r²SCAN+rVV10", "before_relaxation": {"source": "a calculated one from the Alexandria database", "space_group": "R-3m", "cell": {"a": 8.871, "c": 22.733}, "sites": [["Na", "3a", 0, 0, 0], ["Na", "9e", 0.5, 0, 0], ["Y", "9d", 0.5, 0, 0.5], ["U", "3b", 0, 0, 0.5], ["Te", "6c", 0, 0, 0.2442], ["Te", "18h", 0.1652, 0.8348, 0.0887]]}}, "notes_on_the_results": {"notes": ["Its opposed spins lie so far apart that its lead over parallel ones probably comes from another filling of the orbitals, and not from their coupling, so the kind of order isn't decided.", "Through its 6 Te, Na1 shares edges with 6 Na and 6 Y, and corners with 6 U. Through its 6 Te, Na2 shares edges with 6 Na, 4 Y and 2 U, and corners with 6 Y. Through its 6 Te, Y shares edges with 6 Na, 4 Y and 2 U, and corners with 6 Na. Through its 6 Te, U shares edges with 6 Na and 6 Y, and corners with 6 Na.", "Whether the band gap is direct is left open, since the calculated cell, of 32 atoms, is nearly 8 copies of a smaller one, whose bands it folds together.", "In r²SCAN+rVV10, a gap as narrow as this crystal's is often half the real one, or less."]}, "run_times": {"relaxation_and_ground_state": ["The learned potential PET-OMat, first guess at the structure, which DFT may not use (16 atoms): 9 s on 4 vCPUs (AMD EPYC).", "r²SCAN+rVV10 single point (16 atoms, 25 k-points, spin-polarised): 2.1 min on 4 vCPUs (Intel Xeon).", "r²SCAN+rVV10 single point, 7 runs (spin-polarised): from 31 s (16 atoms, 50 k-points, light settings) to 14 min (32 atoms, 32 k-points, light settings) on 16 vCPUs (Intel Xeon), summing to 25 min.", "r²SCAN+rVV10 single point (32 atoms, 36 k-points, spin-polarised): 20 min on 32 vCPUs (Intel Xeon).", "r²SCAN+rVV10 relaxation (16 atoms, 50 k-points, spin-polarised, 6 steps): 3.9 min on 16 vCPUs (Intel Xeon).", "r²SCAN+rVV10 single point (16 atoms, 50 k-points, light settings): 16 s on 4 vCPUs (Intel Xeon).", "r²SCAN+rVV10 single point with band energies, 2 runs (32 atoms, 36 k-points, spin-polarised): 20 min (bands at 21 k-points) and 27 min (bands at 65 k-points) on 32 vCPUs (Intel Xeon).", "r²SCAN+rVV10 single point with band energies (32 atoms, 18 k-points, bands at 11 k-points, spin-polarised): 19 min on 16 vCPUs (Intel Xeon).", "r²SCAN+rVV10+SOC single point with band energies (32 atoms, 18 k-points, bands at 11 k-points): 61 min on 16 vCPUs (Intel Xeon).", "Together these used 65 vCPU-hours."]}}